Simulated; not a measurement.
{"formula": "C13H5F5O2", "space_group": "P2_1", "property": "refractive index and optical absorption", "method": {"name": "r²SCAN+rVV10 by independent particles, moved to HSE06's gap, without excitons, local fields, phonons or spin–orbit coupling", "program": "dft", "known_error": "In our tests on three crystals of molecules or rare-gas atoms the refractive index was 6 to 9% too high, partly because their relaxed cells are denser than the measured ones."}, "notes": ["Local fields, which are strong in a molecule or a molecular ion, would lower the index most along its bonds, and can halve the birefringence, though they hardly changed a carbonate's.", "The onsets rest on HSE06's gap, which is too narrow in such crystals, and leave out excitons, which lower a real edge and so take back much of that error, or reverse it. In our two tests, that gap lay 0.3 and 0.4 eV above the measured edge of absorption.", "Coordinates of k are in the reciprocal axes of the conventional cell.", "The remaining notes are on the crystal's structure and ground state.", "In a crystal of molecules, the gap in r²SCAN+rVV10 was typically 35 to 45% narrower than by G₀W₀ in our tests."], "caution": "The crystal's structure or ground state is in some doubt; see the notes after the results.", "structure": {"cell": {"a": 6.526, "b": 4.541, "c": 17.678, "beta": 94.03}, "sites": [["C", "2a", 0.0298, 0.0116, 0.3132], ["C", "2a", 0.0046, 0.7281, 0.6342], ["C", "2a", 0.1536, 0.3132, 0.4177], ["C", "2a", 0.1325, 0.8197, 0.0503], ["C", "2a", 0.2203, 0.8719, 0.3089], ["C", "2a", 0.2417, 0.6517, 0.2511], ["C", "2a", 0.2889, 0, 0.0875], ["C", "2a", 0.3452, 0.1825, 0.4153], ["C", "2a", 0.3755, 0.9648, 0.3625], ["C", "2a", 0.4176, 0.5287, 0.23], ["C", "2a", 0.4216, 0.314, 0.1714], ["C", "2a", 0.4162, 0.6945, 0.8644], ["C", "2a", 0.4981, -0.006, 0.0818], ["H", "2a", 0.0991, 0.589, 0.22], ["H", "2a", 0.1896, 0.6778, 0.0057], ["H", "2a", 0.2558, 0.7468, 0.8531], ["H", "2a", 0.4206, 0.3541, 0.9553], ["H", "2a", 0.4334, 0.0926, 0.7446], ["O", "2a", 0.0476, 0.3099, 0.9342], ["O", "2a", 0.2411, 0.1964, 0.1421], ["F", "2a", 0.1225, 0.5237, 0.4678], ["F", "2a", 0.1256, 0.4409, 0.7367], ["F", "2a", 0.1855, 0.8639, 0.6347], ["F", "2a", 0.4992, 0.2683, 0.4632], ["F", "2a", 0.439, 0.34, 0.6352]], "relaxed_in": "r²SCAN+rVV10", "starting_structure": "a measured one from the Crystallography Open Database"}, "values": {"refractive_index_at_long_wavelengths": 1.94, "electronic_permittivity": 3.77, "refractive_index_at_589_nm": 2.19, "refractive_index_at_589_nm_by_polarisation": {"nearly perpendicular to the bc plane": 2.0, "at 4° from c": 2.27, "along b": 2.29}, "birefringence_at_long_wavelengths": 0.053, "birefringence_at_589_nm": 0.291, "abbe_number": 3.0, "onset_of_direct_absorption_at_1_per_μm_eV": 2.84, "onset_above_band_gap_eV": 0.0, "onset_of_direct_absorption_at_10_per_μm_eV": 2.84, "direct_absorption_at_589_nm_per_μm": 0, "efficiency_of_an_ideal_solar_cell_0.5_μm_thick_by_direct_absorption_percent": 4.7}, "ground_state": {"method": "r²SCAN+rVV10", "program": "dft", "energy_above_hull_meV_per_atom": 378, "magnetic_order": "none"}, "notes_on_the_results": {"notes": ["Every transition is moved up by 0.63 eV, which makes the least direct gap 2.84 eV, as in HSE06. That is also its band gap.", "The transition across r²SCAN+rVV10's least direct gap, at a point near k = (0.02, 0.47, 0.08), is allowed: its Kane energy 2|p|²/m is 1.62 eV, as a mean over polarisations. Several states lie at each end, and the Kane energy is summed over those at one end.", "Some polarisation reaches 1 per μm at 2.84 eV, but from 3.24 to 3.68 eV none does, and only at 3.73 eV do they all. The first polarisation lies along b and the last at 23° from c, 90° apart. In between, the strongest absorption falls back to 0.00 per μm, at 3.33 eV.", "Up to 10 eV, the mean ε₂, smoothed by 0.1 eV, has 8 peaks, of which the lowest in energy and the most prominent are 12 at 3.0 eV, 3.3 at 4.3 eV, 2.6 at 5.1 eV and 2.7 at 5.8 eV.", "The mean indices, the absorption, its onsets and the efficiency are from n and k averaged over the three principal polarisations, whose permittivities are the eigenvalues of the complex tensor. The electronic permittivity is the mean of those eigenvalues in the static limit, and so needn't be the mean index squared.", "Sunlight (AM1.5G) offers 2.8 mA/cm² above the band gap of 2.84 eV, of which a film 500 nm thick on a mirror, with no reflection at its front, absorbs 2.0. With only the radiative loss of a perfect absorber with that gap, a film's efficiency would be 4.7%.", "At photon energies where a polarisation has a negative ε₁ and an ε₂ under 0.05, it reflects light and hardly absorbs it, so its k counts as zero in the absorption, the onsets and the efficiency. That holds for a uniform film, and for these smeared lines, which have no far tails. Lines with tails could absorb much of that light, and so could a film of very fine grains, unless all three ε₁ are negative. Counting that k would raise the efficiency from 4.7 to 6.3%.", "The remaining notes are on the crystal's structure and ground state.", "The crystal's relaxation moved far from the starting structure.", "Its volume ends 10% smaller than in the measured structure from which it began. The calculation leaves out thermal and zero-point expansion."]}, "run_times": {"this_property": ["HSE06 single point with band energies (50 atoms, 18 k-points, bands at 7 k-points): 1.9 min on 16 vCPUs (Intel Xeon).", "r²SCAN+rVV10 single point with independent-particle optics (50 atoms, 36 k-points, 18-point k-mesh for the optics, 228 bands, k·p interpolation between the k-points): 23 s on 16 vCPUs (AMD EPYC).", "r²SCAN+rVV10 single point with independent-particle optics (50 atoms, 36 k-points, 1 k-point for the optics, 66 empty bands): 67 s on 16 vCPUs (Intel Xeon).", "Together these used 55 vCPU-minutes."]}}